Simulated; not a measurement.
{"formula": "Bi2Te2O5(TeO3)2", "space_group": "P2_1/c", "property": "point defect", "of": {"defect": "interstitial H"}, "method": {"name": "r²SCAN supercell at one k-point, searched from several starting structures in PBEsol, corrected for its size, and set against HSE06's band edges", "program": "VASP 6.6.1, with our DFT code for the band edges and the permittivity, and pydefect 0.10.1 for the correction", "known_error": "Hydrogen's levels were 0.07 eV from measured ones on average in eight semiconductors, though in wide gaps it came out deep where a shallow state is also seen; formation energies were 0.5 eV off for Schottky and Frenkel pairs, nearly all in halides, and a like calculation of neutral oxygen vacancies was 0.8 eV off."}, "notes": ["Charges from +1 to −1 were calculated, in a supercell of 136 atoms whose images lie 10.7 Å apart. There, at one mean-value k-point, away from Γ, VASP relaxed ten defect structures with PBEsol, and then, with r²SCAN, the best at each charge that the defect held. A relaxation stops, often at its first step in the second functional, once it is predicted to gain under 4 meV more in the first or 8 meV in the second, and that gain is counted. One that runs out of steps may have up to 50 meV left. The size correction (after Kumagai and Oba) uses a static permittivity of 25 to 30 by axis.", "Only its likeliest places were calculated, so a lower one may have been missed. Only the nearest neighbours are listed, so longer bonds may be left out. In such a compound of Bi, HSE06's gap may be too wide as well as too narrow, and the levels' depths err with it. The edges' error also passes into the formation energies of charged states, and of those with a shallow or localised carrier.", "The remaining notes are on the crystal's structure and ground state.", "Without spin–orbit coupling, the gap in r²SCAN of a compound of Pb, Bi or Po can be far wider than the real one, as it is in PbTe and Bi₂Te₃.", "With spin–orbit coupling a gap in r²SCAN is usually too narrow, so it needn't be nearer the real one than the gap without."], "caution": "Some of these results are doubtful; see the notes after them.", "values": {"host_band_gap_eV": 4.07, "stable_charges": [1, -1], "further_charges_may_be_stable": true, "transition_levels": [{"charges": "+1/-1", "above_valence_band_eV": 2.98, "below_conduction_band_eV": 1.09}], "formation_energy_with_fermi_level_at_valence_band_top_eV": {"+1": -1.49, "-1": 4.46}, "formation_energy_with_fermi_level_in_mid_gap_eV": 0.54, "growth_for_these_energies": {"favours_the_defect": "most", "chemical_potentials_from_elements_at_0_K_eV": {"H": -0.76}, "in_equilibrium_with": ["elemental Te", "solid Bi₂O(TeO₃)₂ from the Materials Project", "solid H₂O from the Materials Project"]}}, "structure": {"cell": {"a": 7.019, "b": 8.015, "c": 19.64, "beta": 105.76}, "sites": [["Bi", "4e", 0.143, 0.1183, 0.0778], ["Bi", "4e", 0.347, 0.6106, 0.915], ["Te", "4e", 0.0351, 0.1643, 0.2542], ["Te", "4e", 0.1827, 0.6431, 0.0722], ["Te", "4e", 0.3395, 0.1197, 0.926], ["Te", "4e", 0.4874, 0.0846, 0.7424], ["O", "4e", 0.0571, 0.6762, 0.9702], ["O", "4e", 0.0637, 0.6466, 0.3444], ["O", "4e", 0.0991, 0.0717, 0.958], ["O", "4e", 0.2062, 0.5226, 0.7666], ["O", "4e", 0.2077, 0.154, 0.7493], ["O", "4e", 0.2439, 0.169, 0.3925], ["O", "4e", 0.321, 0.6544, 0.5836], ["O", "4e", 0.3673, 0.519, 0.0373], ["O", "4e", 0.3856, 0.6033, 0.1885], ["O", "4e", 0.4616, 0.1724, 0.0218], ["O", "4e", 0.4765, 0.224, 0.6649]], "relaxed_in": "r²SCAN", "starting_structure": "a measured one from the Crystallography Open Database"}, "ground_state": {"method": "r²SCAN", "program": "our DFT code", "energy_above_hull_meV_per_atom": 0, "magnetic_order": "none"}, "notes_on_the_results": {"notes": ["Aligned by the mean electrostatic potential, HSE06's valence-band top lies 0.50 eV below r²SCAN's, and its conduction-band bottom 0.27 eV above r²SCAN's, whose gap is 3.30 eV with the supercell's settings. These values leave out spin–orbit coupling, which narrows the ground state's gap by 0.27 eV. Unless it is said below, a deep level stays put while those edges move, so its depth changes by that edge's shift.", "The level (+1/−1) takes more than one electron at once, but there the charge 0 lies 0.07 eV higher with its electron self-trapped (and its self-interaction taken out), so near that a negative U isn't shown.", "At a charge of +1, it has 1 O at 0.97 Å. At a charge of −1, it has 1 Te at 1.77 Å.", "From H₂ gas at 1000 K and 1 bar, whatever else that would form, H⁺ costs −1.54 eV with the Fermi level at the valence-band top.", "The following capture's numbers are only for information, and aren't settled, since one of its two states is never stable. At a charge of 0 the defect can capture a hole from the valence-band top, which frees 3.05 eV. The atoms then move, by 7.4 amu^½ Å in mass-weighted distance, and give 2.00 eV to phonons, so the emission peaks at 1.05 eV. Of that relaxation, 0.21 eV is the correction for the cell's size, mostly for the ions' polarisation beyond it. The motion and its forces are only those within the cell. By the forces that set off that motion, the phonons' mean energy is 33 meV, and so the Huang–Rhys factor is 61. That makes the band 0.60 eV wide at half its height in the cold, and 0.80 eV at 300 K. The two states' parabolas cross 0.14 eV up, which is the classical barrier to capture without light. Any error in HSE06's gap passes into these energies. This capture is at the level (+1/0), 3.05 eV above the valence-band top and 1.02 eV below the conduction-band bottom. That isn't among the levels above, since the state at a charge of 0 misses being stable by 0.07 eV where it comes nearest. In that state the electron traps itself. 43% of its orbital is on one Te, with 35% in all on two O nearby. The Te's 4 bonds to O, of 1.88 to 2.24 Å, change by between −0.01 and +0.41 Å. At one O, the angle between its two bonds closes from 145° to 114°. Another bond of 2.20 Å, between one O and one Te, lengthens by 0.20 Å.", "With the Fermi level at the valence-band top, the formation energy is 1.56 eV at a charge of 0. By these runs that charge is never stable.", "H₂ and O₂ are taken as no richer than at 1000 K and 1 bar, and all else is at 0 K. Steam and hydrogen's other gaseous compounds are counted only as solids at 0 K, so in a crystal that hydrogen reduces easily the true formation energy is higher. With the Fermi level less than 1.49 eV above the valence-band top its energy is below zero, so it would form until it had pushed the Fermi level back.", "The remaining notes are on the crystal's structure and ground state.", "The ground state's band edges weren't searched for again with spin–orbit coupling, so its gap with that may be too wide."]}, "run_times": {"this_property": ["Our DFT code, r²SCAN single point (68 atoms, 12 k-points): 15 s on 16 vCPUs (AMD EPYC).", "Our DFT code, HSE06 single point with band energies (68 atoms, 4 k-points, bands at 3 k-points): 6.6 min on 32 vCPUs (AMD EPYC).", "Our DFT code, r²SCAN single point with band energies (68 atoms, 24 k-points, bands at 4 k-points): 29 s on 16 vCPUs (AMD EPYC).", "Our DFT code, r²SCAN DFPT Γ-point phonons, permittivity and Born charges with their ground state (68 atoms, 12 k-points, further k-points of its own for the field's response): 11 min on 16 vCPUs (AMD EPYC).", "Our DFT code, r²SCAN DFPT Γ-point phonons with their ground state (68 atoms, 40 k-points): 42 min on 16 vCPUs (AMD EPYC).", "pydefect, finite-size charge corrections, 17 runs: 2 to 7 s each on 4 vCPUs (AMD EPYC), summing to 70 s.", "Its runs, timed or not, include those on the perfect crystal, and any on an element, but not those behind its hull of competing phases."]}}